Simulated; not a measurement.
{"step": "MoBr4* → MoBr3* + Br*", "covered_by": "H*, 20 in the cell, or 14.8 a nm²", "face": "Mo₃Si(110)", "about": "Part of a network of reactions for the thermal atomic layer deposition of Mo3Si on itself. The slab was cut from the crystal at rev-vdW-DF2's lattice (a = 4.891 Å), and is 6.7 Å thick, with its lowest 44% of atoms held and Si outermost. In rev-vdW-DF2 it had the lowest surface energy of 15 endings of 5 low-index faces that aren't polar, each in its smallest cell, at chemical potentials midway between those of the film's equilibria with its two neighbouring solids. In rev-vdW-DF2's tests of this slab with Cl, CO and an adatom, a finer k-mesh than the energies' moved an energy of adsorption by up to 0.008 eV (0.5%), a wider cell (where the site was the same) by 0.005 eV (0.3%), and more held layers by 0.05 eV (3.1%), where the percentages are of those energies' mean size.", "method": "Plane-wave PAW DFT in our DFT code. rev-vdW-DF2 made the structures and vibrations, from starts that learned potentials proposed, and r²SCAN+rVV10, optB88-vdW and RPBE are single points on those structures. optB88-vdW is close kin to rev-vdW-DF2, so their agreement shows little. RPBE has no dispersion, so it binds large fragments too weakly, to the slab and to each other. A star marks what is adsorbed. Energies are electronic, with no zero-point energy unless they say so. PET-MAD ran with D3 dispersion. The slab is Mo48Si24, with its lowest 32 atoms held, in a cell of 1.35 nm² by 25 Å, with a dipole correction. Its k-mesh is 2×2 shifted for structures and 3×3 shifted for energies, which are extrapolated from a Gaussian smearing of 0.2 eV. Each energy had a search for lower electronic states. rev-vdW-DF2's also tested for a magnet, and the other methods have spin only where it found one. In a bond or a structure the slab's atoms are marked (s) and the layer's (l), and z is from the slab's highest atom under the layer alone. Atoms count as bonded within 1.22 times the sum of their covalent radii plus 0.1 Å, and hollows of different stacking aren't told apart. Wavenumbers are with the slab held still, so by the reduced mass the stretch of a bond to one of its atoms is too low, by up to about half where that atom is much the lighter. The layer is held still too, so the stretch of a heavy atom's bond to one of its light atoms can be several times too low. The layer's copies are spectators, and whatever the equation names is added to them. Every structure has that same count, which stay whole on the slab but are arranged anew, and its energy is taken against the layer alone, as its own search arranged it, which needn't be the lowest way. What is added can squeeze the spectators into the rest of a small cell, which can cost more than on a wide face at this coverage. Only a metal atom that is added, bare or in a complex, may bond to spectators, and not if one of its ligands is their like. Any other bond to one counts as another species, and so as another step. Whether such a layer would form, or last at a process's temperature, isn't tested here. Each reactant and product is at its lowest found, in a cell of its own with the whole layer. But MoBr4* was sought by landing the free molecule, so a lower form may lie behind a barrier. A path may pass through such a form, and the values still count from the given one.", "the_layer_alone_in_rev-vdW-DF2": {"copies_by_their_bonds": {"H to 1 Mo": 8, "H to 3 Mo": 7, "H to 1 Si": 4, "H to 1 Mo and 1 Si": 1}}, "search": "The learned potential PET-MAD began 18 scans and 40 guesses with the bonds half made, tried tops in 64 further arrangements of the spectators, and refined the lowest. A further search put DFT's top on the clean face among the spectators. DFT tried only the lowest few paths, and a lower one may exist. Moves between sites, of the spectators too, are taken to be faster than the step.", "known_errors": ["Against 15 barriers of small molecules on Ru, Rh, Ir and NiAl, derived from measurements (three are those of functionals that match molecular beams, one of them RPBE), the mean absolute error was 0.41 eV (46% of the mean size) in rev-vdW-DF2, 0.50 (55%) in r²SCAN+rVV10, 0.35 (39%) in optB88-vdW and 0.16 (18%) in RPBE. On average rev-vdW-DF2 put the 7 from the gas 0.56 eV (77%) too low, the 5 splittings on the surface 0.29 eV (31%) too low and the 3 recombinations 0.28 eV (22%) too high. In rev-vdW-DF2, 29 differences between them of over 0.2 eV (0.87 on average) were 58% off, and 86% had the right sign. So rev-vdW-DF2 missed our pass mark (0.2 eV and 25%, with differences under 50% off and 85% right in sign). RPBE met it. Trends between faces are barely tested. No measured case had a halogen, a precursor or a large ligand, or was on Mo or a silicide.", "In all 26 whole reactions that were checked against tabulated enthalpies (of metal halides, carbonyls and RuO₄), all four methods put the way from the gaseous precursor to the film too far uphill, by a mean 1.6 to 1.9 eV a molecule (47% to 57% of the mean size). Their spread doesn't show this error, and how it's shared among the steps is unknown.", "That check is of clean faces. Among spectators only two values were checked, water's binding among O on Ru and CO's barrier to burning among O on Rh (with 0.44 of a layer, against the measured 0.5), and the mean absolute error was 0.18 eV (20% of the mean size) in rev-vdW-DF2, 0.33 (37%) in r²SCAN+rVV10, 0.18 (21%) in optB88-vdW and 0.27 (30%) in RPBE. These are too few for a pass.", "A lower arrangement may exist. A fragment that is no step's reactant has seldom had such a start.", "Of 161 random states and tops on covered faces, a search twice as long from another seed found one lower by over 0.1 eV for 29 (18%), by 1.12 eV at most, and only a higher one for 25. It found one for 1 of the 2 that had none.", "In 14 random cases with no spin in the narrower cells, VASP's r²SCAN+rVV10 gave the saddles' heights over their two ends within 0.008 eV of this program's on average (1.0% of their mean size), and 0.04 eV at worst."], "outcome": "The top is a saddle that was converged on DFT's forces, with a negative curvature along its mode. DFT relaxations from its two sides gave the structures before and after it. Those could stop at 0.05 eV/Å, so either may be a shelf and no true minimum.", "top_above_the_reactants_eV": {"covered": {"rev-vdW-DF2": 0.32, "r²SCAN+rVV10": 0.41, "optB88-vdW": 0.35, "RPBE": 0.44, "range": "0.12 eV, 32% of their mean size (0.09 eV without RPBE)"}, "clean": {"rev-vdW-DF2": 0.17, "r²SCAN+rVV10": 0.17, "optB88-vdW": 0.23, "RPBE": 0.31}}, "top_above_the_free_molecule_eV": {"covered": {"rev-vdW-DF2": -2.76, "r²SCAN+rVV10": -2.75, "optB88-vdW": -2.51, "RPBE": -0.62, "range": "2.14 eV, 99% of their mean size (0.25 eV without RPBE)", "signs": "agree"}, "clean": {"rev-vdW-DF2": -3.44, "r²SCAN+rVV10": -3.16, "optB88-vdW": -3.29, "RPBE": -1.42}}, "rise_of_the_top_from_the_clean_face_eV": {"rev-vdW-DF2": 0.68, "r²SCAN+rVV10": 0.4, "optB88-vdW": 0.78, "RPBE": 0.8, "range": "0.40 eV, 60% of their mean size (0.38 eV without RPBE)", "signs": "agree"}, "entrance": "PET-MAD pressed the molecule through the layer onto the slab and lifted it off in several ways, and DFT relaxed only the highest point of the lowest one or two, with the height of its centre held and springs that keep its bonds from stretching far, which can raise it. A point whose layer then moved by over 0.8 Å is passed over, so the easiest way in may be lower. It lay 4.0 Å from the slab, and at -0.37 eV against the free molecule in rev-vdW-DF2. So no clear barrier over the gas was seen, but the potential may hide one further in. The layer moved by up to 0.6 Å in that relaxation, so a point further in may lie higher.", "rates": {"about": "By transition-state theory, at kT/h over the highest in free energy of the top and the two sides, with no tunnelling, diffusion or count of equivalent paths. Where two fragments meet, a constant is per site, and is to be multiplied by both coverages. The adsorbate's atoms vibrate harmonically on a rigid slab, with imaginary modes and those under 50 cm⁻¹ raised to that, which understates the entropy of what is loosely bound. They leave out the layer's own vibrations and the entropy of its arrangements. The products apart have no energy here, so no rise to them is counted.", "°C": [200, 300, 400], "forward": {"rev-vdW-DF2_zero_point_change_to_the_top_eV": -0.01, "rev-vdW-DF2_prefactor_over_the_top_at_300_°C_per_s": "3.8e+12", "log10_rate_constant_per_s": {"rev-vdW-DF2": [9.3, 9.9, 10.3], "r²SCAN+rVV10": [8.4, 9.1, 9.7], "optB88-vdW": [9.0, 9.7, 10.1], "RPBE": [8.0, 8.8, 9.4], "range": [1.3, 1.1, 0.9], "range_without_RPBE": [0.9, 0.8, 0.6]}}, "from_the_gas": {"about": "Of an ideal gas that is trapped at every collision, and then either leaves or takes this step, on 15 sites a nm². It assumes a free way to where the path begins, which may be a ready hole in the layer, so the real chance may be orders of magnitude lower.", "collisions_per_site_and_s_at_10_Pa": [4000.0, 3600.0, 3300.0], "log10_chance_per_collision_if_the_way_in_is_free": {"rev-vdW-DF2": [0.0, 0.0, 0.0], "r²SCAN+rVV10": [0.0, 0.0, 0.0], "optB88-vdW": [0.0, 0.0, 0.0], "RPBE": [-0.5, -1.3, -1.9], "range": [0.5, 1.3, 1.9], "range_without_RPBE": [0.0, 0.0, 0.0]}}}, "in_rev-vdW-DF2": {"apart": {"MoBr4*": "Mo to 1 Mo and 2 Si; Br to 1 Mo (×2); Br to 1 Si (×2)"}, "along_the_path": {"before": {"eV_against_the_top_on_the_structures_mesh": -0.04, "parting_Mo1–Br3_Å": 2.72, "bonded": "Mo to 4 Mo and 2 Si; Br to 1 Mo (×2); Br to 1 Si (×2)"}, "top": {"eV_against_the_top_on_the_structures_mesh": 0.0, "parting_Mo1–Br3_Å": 3.01, "bonded": "Mo to 4 Mo and 2 Si; Br to 1 Mo (×2); Br to 1 Mo and 1 Si; Br to 1 Si"}, "after": {"eV_against_the_top_on_the_structures_mesh": -0.77, "parting_Mo1–Br3_Å": 4.24, "bonded": "Mo to 4 Mo and 2 Si; Br to 1 Mo (×2); Br to 1 Mo and 1 Si; Br to 1 Si; Mo to a spectator's H"}}, "at_the_top": {"bonds_to_the_slab_Å": {"Mo1–Si(s)": [2.42, 2.61], "Mo1–Mo(s)": [2.66, 2.98, 3.22, 3.32], "Br2–Mo(s)": [2.68], "Br3–Si(s)": [2.65], "Br3–Mo(s)": [3.12], "Br4–Si(s)": [2.48], "Br5–Mo(s)": [2.67]}, "own_bonds_Å": {"Mo1–Br2": 2.6, "Mo1–Br3": 3.01, "Mo1–Br4": 2.73, "Mo1–Br5": 2.7}, "bader_charge_e": -1.1, "bader_charges_e": {"Mo1": 0.69, "Br2": -0.43, "Br3": -0.46, "Br4": -0.47, "Br5": -0.44}, "work_function_eV": {"the_layer_alone": 5.22, "with_it": 5.09}, "wavenumbers_cm-1": "66i 37 57 69 88 90 107 112 115 121 134 142 150 181 205", "to_the_nearest_spectators_Å": ["Br3–H(l) 2.68", "Br2–H(l) 2.77", "Mo1–H(l) 2.87"], "structure_Å": "Mo1 0.00 0.00 0.80; Br2 -0.16 -2.32 1.95; Br3 2.81 -0.25 1.85; Br4 -2.36 0.29 2.13; Br5 0.25 2.45 1.90; Mo(s) -0.26 0.18 -1.85; Mo(s) 1.71 -1.21 -1.78; Mo(s) 0.10 2.83 -0.74; Mo(s) -0.64 -2.51 -0.68; Si(s) 1.90 1.03 -0.29; Si(s) -2.35 -0.52 -0.22; Mo(s) 4.19 0.14 -0.91; H(l) 3.19 -1.49 -0.49; H(l) -2.36 -2.90 0.38; H(l) -1.51 2.24 -0.17"}}, "doubts": ["Some of these results are doubtful; see the notes after them."], "notes_on_the_results": {"doubts": ["In rev-vdW-DF2 2 of 5 starts of MoBr4* didn't stay as they were. The lowest of those bonded to a spectator, or changed or pushed off one, 0.33 eV below the given state, which may be short-lived.", "On PET-MAD 58 of 112 starts of MoBr4* on the clean face broke up, so it may split as it lands. Its state is only the lowest that stayed whole."]}, "run_times": ["a search for a fragment's layers with the learned potential PET-MAD (104 atoms): 1,509 s on 16 vCPUs (AMD EPYC).", "anneals by molecular dynamics, and relaxations with a learned potential, and not DFT (92 atoms): 93 s on one shared H100.", "relaxations with a learned potential, and not DFT (92 atoms): 1 s on one shared H100.", "rev-vdW-DF2 relaxation of a slab in our DFT code, 5 runs (92 atoms): 101 to 196 s each on 16 vCPUs (AMD EPYC, Intel Xeon).", "rev-vdW-DF2 single point on a slab in our DFT code, with a search for lower electronic states, 4 runs (92 to 97 atoms): 45 to 660 s each on 16 vCPUs (AMD EPYC, Intel Xeon).", "a search for a fragment's poses with the learned potential PET-MAD (77 atoms): 1,375 s on 16 vCPUs (AMD EPYC).", "a search for a step's saddles with the learned potential PET-MAD, 3 runs (77 to 97 atoms): 683 to 1,462 s each on 16 vCPUs (AMD EPYC).", "a search for a fragment's poses among spectators with the learned potential PET-MAD (97 atoms): 701 s on 16 vCPUs (Intel Xeon).", "rev-vdW-DF2 search for a saddle and its ends in our DFT code, with the learned potential PET-MAD choosing the steps, 3 runs (97 atoms): 644 to 2,242 s each on 16 vCPUs (Intel Xeon).", "r²SCAN+rVV10 single point on a slab in our DFT code, with a search for lower electronic states, 2 runs (92 to 97 atoms): 242 to 319 s each on 16 vCPUs (Intel Xeon).", "optB88-vdW single point on a slab in our DFT code, with a search for lower electronic states, 2 runs (92 to 97 atoms): 59 to 107 s each on 16 vCPUs (AMD EPYC, Intel Xeon).", "RPBE single point on a slab in our DFT code, with a search for lower electronic states, 2 runs (92 to 97 atoms): 49 to 108 s each on 16 vCPUs (AMD EPYC, Intel Xeon).", "rev-vdW-DF2 force constants of an adsorbate by finite differences in our DFT code (97 atoms): 694 s on 16 vCPUs (Intel Xeon)."]}